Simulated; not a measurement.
{"material": "amorphous Ti₄₄La₂₂Si₂₀Hf₁₄ oxide", "nominal_atomic_percent": {"Hf": 4.84, "La": 7.61, "O": 65.4, "Si": 6.92, "Ti": 15.22}, "how_its_cells_were_made": "The learned potential PET-MAD-S 1.6 cooled 6 melts of about 102 atoms (starting temperature 3000 to 3800 K) at 66 to 84 K/ps, with its pressure corrected to DFT's, to 45% of their starting temperature, and then to 300 K in a few ps. VASP, in r²SCAN+rVV10 without spin, then relaxed each glass's atoms and volume at 0 K. Springs kept the hot anions from pairing. So fast a quench leaves more disorder than a real glass has, and the composition may really crystallise or unmix.", "cell": "Number 1 of 6. One cell's values scatter about the glass's.", "atoms_in_the_cell": {"Hf": 5, "La": 8, "O": 66, "Si": 7, "Ti": 15}, "structure": {"method": "A learned potential's quench, last relaxed in r²SCAN+rVV10 by our DFT code.", "cubic_cell_side_angstrom": 10.941, "positions_angstrom": {"Hf": [[9.11, 7.96, 2.56], [5.39, 7.29, 3.65], [9.67, 5.26, 4.25], [5.25, 0.24, 8.61], [5.7, 3.51, 8.15]], "La": [[8.74, 2.6, 6.31], [0.26, 1.9, 9.36], [7.77, 8.49, 9.54], [2.13, 6.15, 6.39], [4.05, 8.2, 10.24], [7.76, 8.79, 5.62], [1.57, 7.15, 1.81], [7.42, 3.1, 2.31]], "O": [[5.54, 7.69, 5.65], [4.28, 10.86, 10.32], [1.95, 4.73, 2.26], [2.38, 9.41, 0.95], [6.22, 2.11, 9.56], [0.61, 0.02, 3.55], [0.78, 2.2, 2.12], [7.48, 4.67, 0.39], [10.08, 3.46, 10.78], [8.97, 9.7, 7.41], [9.87, 4.38, 2.1], [10.11, 0.07, 10.88], [3.88, 5.77, 4.29], [0.83, 10.64, 8.24], [6.64, 1.79, 6.97], [5.51, 9.26, 1.04], [5.06, 3.91, 6.28], [10.73, 8.82, 1.35], [0.54, 9.75, 5.95], [9.72, 9.2, 4.11], [9.35, 5.15, 6.4], [3.69, 7.85, 2.79], [5.57, 8.97, 8.56], [6.1, 6.06, 2.17], [2.14, 1.31, 6.1], [7.61, 0.47, 4.94], [3.2, 6.11, 0.19], [9.39, 1.13, 2.44], [7.15, 8.41, 3.14], [4.33, 4.46, 9.17], [2.99, 2.9, 4.2], [8.42, 6.77, 4.27], [3.49, 10.22, 7.92], [10.61, 2.21, 4.58], [3.21, 9.45, 5.59], [7.88, 7.16, 7.52], [0.01, 2.81, 7.15], [2.48, 3.85, 6.63], [10.22, 8.64, 9.54], [8.29, 3.76, 4.25], [0.29, 7.47, 7.48], [0.63, 4.74, 5.02], [1.61, 5.61, 8.74], [8.88, 1.88, 8.79], [5.18, 9.51, 3.8], [3.28, 0.1, 2.81], [5.8, 10.38, 6.58], [6.04, 0.96, 2.43], [7.2, 10.8, 9.4], [1.69, 3.5, 10.7], [4.25, 1.9, 7.77], [0.1, 5.94, 0.15], [6.14, 6.91, 10.49], [7.45, 4.47, 7.96], [9.4, 5.83, 9.13], [5.08, 3.51, 2.8], [8.21, 9.92, 1.47], [1.48, 8.61, 3.82], [4.96, 1.39, 4.95], [8.0, 1.45, 0.39], [1.56, 0.46, 10.75], [8.37, 6.92, 0.88], [1.53, 8.04, 10.09], [3.55, 7.46, 7.69], [10.57, 6.68, 3.03], [3.66, 1.95, 1.29]], "Si": [[10.82, 1.41, 3.2], [6.87, 6.17, 0.76], [6.26, 0.76, 5.74], [9.0, 0.33, 1.06], [7.68, 1.38, 9.71], [8.51, 5.68, 7.67], [0.31, 9.59, 4.35]], "Ti": [[10.62, 9.25, 7.76], [0.6, 3.81, 1.34], [0.65, 9.61, 10.92], [2.78, 4.83, 9.99], [3.08, 0.27, 0.71], [9.39, 5.06, 0.04], [6.36, 9.98, 2.31], [1.04, 3.05, 5.73], [0.34, 6.86, 9.32], [3.51, 4.37, 3.27], [4.56, 8.7, 6.93], [2.13, 10.62, 6.79], [4.41, 1.68, 2.92], [3.31, 9.45, 3.69], [3.86, 2.63, 6.09]]}}, "density": {"method": "The volume that VASP's r²SCAN+rVV10 gave after the learned potential's quench.", "known_error": "It was 4% from the measured density (root mean square) in 45 oxide glasses and dense films.", "g_per_cm3": 5.04}, "thermal_conductivity": {"method": "Calculated by the harmonic theory of Allen and Feldman, in r²SCAN+rVV10 without spin, by our plane-wave PAW DFT code. That relaxed the cell's atoms again at its volume, to 0.003 eV/Å, and found its force constants by perturbation theory, at 500 eV and Γ. They were interpolated to 4×4×4 wavevectors, with the long-ranged forces of the Born charges. A mode's diffusivity sums its couplings to the others by the heat flux, and we gave that sum's delta function a Gaussian's standard deviation of 1.2 meV, which is four spacings of the lower half of the modes. The modes have Bose–Einstein statistics, and the structure is frozen at every temperature. Anharmonicity, the long free paths of sound waves, any electrons' heat and a film's interfaces are left out.", "known_error": "It usually reads low, and it failed its check on films. For about 55 bulk oxide glasses at room temperature, it gave a median 0.8 of the measured value, and 0.65 to 1.1 for eight in ten. About a quarter of those were measured as diffusivities, which we multiplied by our own heat capacities. For 19 oxide and nitride films the median was 0.8 too, but that range was 0.5 to 1.6, and it predicted the changes between one laboratory's films no better than assuming none. In–Zn and In–Ga–Zn oxides read 0.45 to 0.75, and no oxide of Hf or Zr could be checked. Other temperatures are nearly unchecked, and the cold values can be much lower still, as Si₃N₄'s was at 100 K.", "at_300_k_w_per_m_k": 0.745, "along_x_y_and_z_at_300_k_w_per_m_k": [0.785, 0.706, 0.743], "by_temperature_w_per_m_k": {"100 K": 0.365, "150 K": 0.507, "200 K": 0.612, "250 K": 0.689, "300 K": 0.745, "400 K": 0.818, "500 K": 0.86, "600 K": 0.886}}, "dielectric_response": {"method": "Perturbation theory in r²SCAN+rVV10 by our DFT code, on a shifted 2×2×2 mesh, with the ions' part from the harmonic modes at Γ. One soft mode can dominate that part in a cell.", "known_error": "These weren't themselves checked against measurements. In 356 oxide cells both constants were a median 2% above those of a method in VASP, whose static constant erred by about 25% against measured oxides. That one was 1.6 to 1.8 times too high for five of nine films with much La or Zr, and only 0.4 to 0.6 of the four highest measured constants, those of Nb₂O₅, SrTa₂O₆, LaLuO₃ and a bismuth borate.", "electronic_dielectric_constant": 4.1, "static_dielectric_constant": 15.8, "mean_born_charges_e": {"Hf": 5.04, "La": 4.36, "O": -2.3, "Si": 3.55, "Ti": 4.44}}, "run_times": ["r²SCAN+rVV10 relaxation, perturbation theory with a field and Allen–Feldman sums in our DFT code (101 atoms): 433 s on 16 vCPUs (AMD EPYC)."]}